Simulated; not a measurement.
{"formula": "Sc3Mg3Rh2", "space_group": "P-62m", "property": "relaxed structure and formation energy", "method": {"name": "r²SCAN", "program": "dft", "known_error": "On alloys and other crystals with few anions or none in our tests, it missed measured formation enthalpies by 0.05 eV per atom and volumes by 1.5% on average. Its competing phases and elements may have used any of our builds. Put on one zero, their energies agreed within 0.13 meV per atom in nine of ten, but about one magnetic run in fifty ended in another state."}, "notes": ["A learned potential took the relaxation's first steps, and DFT finished it. No distortion of lower symmetry was looked for, except any that an order of spins or orbitals brings, so the crystal may be unstable against one.", "The hull is built from a list of measured and predicted phases of these elements, in the same method. Most of those were relaxed by a learned potential and then loosely by DFT, which in a few left the potential's cell as it was.", "In our tests the cohesive energies of 22 transition metals missed by 0.4 eV per atom on average, and a compound carries its elements' errors in proportion.", "The states at the Fermi level are averaged over about 0.1 eV.", "The formation energy is relative to hcp Sc (ferromagnetic in r²SCAN, unlike the real metal; the moments lower that metal by about 40 meV per Sc atom), hcp Mg and fcc Rh.", "Our list of phases has no other structure of this formula, so none was compared."], "structure": {"cell": {"a": 7.532, "c": 3.219}, "sites": [["Sc", "3f", 0.4271, 0, 0], ["Mg", "3g", 0.7687, 0, 0.5], ["Rh", "2d", "1/3", "2/3", 0.5]], "relaxed_in": "r²SCAN", "before_relaxation": {"source": "a calculated one from the Alexandria database", "space_group": "P-62m", "cell": {"a": 7.565, "c": 3.217}, "sites": [["Sc", "3f", 0.4251, 0, 0], ["Mg", "3g", 0.7687, 0, 0.5], ["Rh", "2d", "1/3", "2/3", 0.5]]}}, "values": {"formation_energy_eV_per_atom": -0.493, "energy_above_hull_meV_per_atom": 61, "cohesive_energy_eV_per_atom": 4.01, "band_gap_eV": 0.0, "states_at_fermi_level_per_eV_per_atom": 0.62, "unenhanced_sommerfeld_coefficient_mJ_per_K2_per_mol_of_atoms": 1.47, "density_g_per_cm3": 4.34, "volume_Å3_per_atom": 19.77, "magnetic_order": "none", "dimensions_of_bonding": 3, "is_polar": false, "nearest_neighbours_Å": {"Sc–Rh": 2.76, "Mg–Rh": 2.97}, "neighbours": {"Sc": "4 Rh at 2.76 Å, 6 Mg (2 at 3.03 and 4 at 3.22 Å) and 2 Sc at 3.22 Å", "Mg": "2 Rh at 2.97 Å, 4 Mg (2 at 3.02 and 2 at 3.22 Å) and 6 Sc (2 at 3.03 and 4 at 3.22 Å)", "Rh": "6 Sc at 2.76 Å, 3 Mg at 2.97 Å and 2 Rh at 3.22 Å"}, "lowest_mixture_of_other_formulas": [{"formula": "ScMg3", "space_group": "P6_3/mmc", "share_of_atoms": 0.5, "formation_energy_eV_per_atom": -0.033, "structure_is_from": "the Materials Project"}, {"formula": "ScRh", "space_group": "Pm-3m", "share_of_atoms": 0.5, "formation_energy_eV_per_atom": -1.075, "structure_is_from": "the Materials Project"}], "energy_above_that_mixture_meV_per_atom": 61}, "notes_on_the_results": {"notes": ["No lower state came from starting with parallel or opposed spins."]}, "run_times": {"relaxation_and_ground_state": ["The learned potential PET-MAD, first guess at the structure, which DFT may not use (8 atoms): 13 s on 4 vCPUs (AMD EPYC).", "r²SCAN single point, 11 runs: from 10 s (8 atoms, 275 k-points, light settings) to 33 s (16 atoms, 150 k-points, spin-polarised, light settings) on 4 vCPUs (AMD EPYC), summing to 2.8 min.", "r²SCAN single point, 3 runs (16 atoms, spin-polarised, light settings): from 22 s (216 k-points) to 28 s (198 k-points) on 16 vCPUs (AMD EPYC), summing to 75 s.", "r²SCAN relaxation (8 atoms, 300 k-points, 6 steps): 15 s on 4 vCPUs (AMD EPYC).", "r²SCAN relaxation (8 atoms, 735 k-points, 4 steps): 13 s on 16 vCPUs (AMD EPYC).", "r²SCAN single point with band energies (8 atoms, 324 k-points, bands at 144 k-points): 31 s on 4 vCPUs (AMD EPYC).", "Together these used 38 vCPU-minutes."]}}